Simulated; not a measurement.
{"formula": "In2GeTe4", "space_group": "I-4", "property": "dielectric response", "method": {"name": "r²SCAN perturbation theory for the field, and r²SCAN+rVV10 finite displacements for the vibrations, at 0 K", "program": "dft", "known_error": "In our tests against measurements, in r²SCAN, electronic permittivities of main-group and closed-shell compounds were typically 4% too high (65 crystals), and static ones from 20 to 40 were 16% off (20, mostly measured at room temperature)."}, "notes": ["In our tests on crystals that have gaps under 1.5 eV and no Pb or Bi, the electronic permittivity was up to 40% off.", "The indices and the reflectance, at normal incidence, hold well below the gap and above the vibrations, and the polarisability is by Clausius and Mossotti's relation. A single permittivity is a mean over directions, and the single index and the reflectance follow from the mean electronic permittivity. The principal indices are listed lowest first, and the birefringence is their spread.", "Tensors have x along a and y in the plane of a and b, and a Born tensor is that of the atom at its site's listed position, with a row for each direction of the field. An element's sites are numbered in the structure's order.", "The listed frequencies are harmonic, at Γ and transverse, with each degenerate set given once. Stability away from Γ wasn't calculated.", "The values leave out spin–orbit coupling.", "The remaining notes are on the crystal's structure and ground state.", "Without spin–orbit coupling, a narrow gap in r²SCAN+rVV10 of a compound of Sb, Te, Hg or Tl can be too wide as well as too narrow."], "caution": "Some of these results are doubtful; see the notes after them.", "values": {"static_permittivity": 20.5, "electronic_permittivity": 10.8, "ionic_permittivity": 9.71, "refractive_index": 3.29, "principal_refractive_indices": [3.287, 3.287, 3.299], "birefringence": 0.012, "reflectance_below_the_gap": 0.285, "electronic_polarisability_Å3_per_formula_unit": 46.3, "static_permittivity_tensor": [[22.9, 0, 0], [0, 22.9, 0], [0, 0, 15.9]], "electronic_permittivity_tensor": [[10.8, 0, 0], [0, 10.8, 0], [0, 0, 10.9]], "born_charges_e": [{"site": "In1", "mean": 2.71, "tensor": [[3.0, -0.47, 0], [0.47, 3.0, 0], [0, 0, 2.13]]}, {"site": "In2", "mean": 2.87, "tensor": [[2.65, -0.07, 0], [0.07, 2.65, 0], [0, 0, 3.32]]}, {"site": "Ge", "mean": 2.05, "tensor": [[2.18, 0.57, 0], [-0.57, 2.18, 0], [0, 0, 1.79]]}, {"site": "Te", "mean": -1.91, "tensor": [[-1.94, 0.89, 0.06], [0.91, -1.98, 1.12], [0.11, 0.98, -1.81]]}], "infrared_active_frequencies_cm-1": [23, 50, 53, 69, 141, 144, 156, 157, 163, 170], "permittivity_that_each_adds": [5.78, 0.79, 0.41, 0.1, 0.54, 0.41, 0.0, 1.0, 0.43, 0.25], "other_optical_frequencies_cm-1": [90, 113, 127], "highest_polar_longitudinal_frequency_cm-1": 177}, "structure": {"cell": {"a": 6.387, "c": 12.404}, "sites": [["In", "2a", 0, 0, 0], ["In", "2c", 0, 0.5, 0.25], ["Ge", "2b", 0, 0, 0.5], ["Te", "8g", 0.2203, 0.7337, 0.8598]], "relaxed_in": "r²SCAN+rVV10", "starting_structure": "a calculated one from the Open Quantum Materials Database"}, "ground_state": {"method": "r²SCAN+rVV10", "program": "dft", "energy_above_hull_meV_per_atom": 111, "magnetic_order": "none"}, "notes_on_the_results": {"notes": ["The least direct gap is only 1.34 eV in r²SCAN, whose gaps are usually too narrow, so the electronic permittivity and the figures that follow from it may be too large. In our tests r²SCAN's ε∞ was 7% above measurement in GaAs, but 29% in Cu₂O, whose band edge has d states.", "Of the 9.71 that the ions add to the mean permittivity, 5.78 comes from the vibration at 23 cm⁻¹ (kinetic energy 83% Te), 1.00 from that at 157 cm⁻¹ (52% In and 47% Te) and 0.79 from that at 50 cm⁻¹ (62% Te, 23% In and 15% Ge). The polar vibrations' mean frequency, weighted by what each adds and taken over inverse squares, is 29 cm⁻¹.", "The lowest optical vibration's kinetic energy is 83% Te, and the highest one's 42% In, 35% Ge and 23% Te.", "In this method a strain lowers the structure's energy, so it is mechanically unstable, and these values are for it undistorted."]}, "run_times": {"this_property": ["r²SCAN+rVV10 finite-difference Γ-point phonons with their ground state, 2 runs (7 atoms): 81 s (5×5×5 k-mesh) and 3.5 min (432 k-points) on 16 vCPUs (AMD EPYC).", "r²SCAN DFPT permittivity and Born charges with their ground state (7 atoms, 5×5×5 k-mesh, further k-points of its own for the field's response): 26 s on 16 vCPUs (AMD EPYC).", "Together these used 84 vCPU-minutes."]}}